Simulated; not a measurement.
{"formula": "NbCr2", "space_group": "Fd-3m", "property": "relaxed structure and ground state", "method": {"name": "SCAN", "program": "VASP 6.6.1", "in_general": "The crystal is relaxed with density functional theory in VASP, a plane-wave PAW code, using SCAN, a meta-GGA functional, with spin. DFT starts from a learned potential's guess (PET-MAD or PET-OMat) where that lies near the starting structure, and from the starting structure too where the guess goes far. A few collinear magnetic orders are tried wherever a moment survives, and the relaxation keeps the starting symmetry unless such an order lowers it. All this is at 0 K, for perfectly ordered crystals, without zero-point energy, spin–orbit coupling, a Hubbard U or long-range dispersion forces. VASP gives the energies, forces and stresses, and our own optimiser moves the atoms and the cell, with the stress corrected for the finite cutoff."}, "values": {"volume_Å3_per_atom": 13.66, "density_g_per_cm3": 7.98, "formation_energy_eV_per_atom": 0.15, "band_gap_eV": 0.0, "magnetic_order": "none"}, "structure": {"origin_choice": 2, "cell": {"a": 6.896}, "sites": [["Nb", "8a", 0.125, 0.125, 0.125], ["Cr", "16d", 0.5, 0.5, 0.5]], "relaxed_in": "SCAN", "starting_structure": "a measured one from the Crystallography Open Database", "before_relaxation": {"space_group": "Fd-3m", "origin_choice": 2, "cell": {"a": 6.974}, "sites": [["Nb", "8a", 0.125, 0.125, 0.125], ["Cr", "16d", 0.5, 0.5, 0.5]]}}, "measured": ["Measured at an unlisted temperature: a = 6.974 Å (Izvestiya Akademii Nauk SSSR, Neorganicheskie Materialy 1, 2205, 1965; COD 1524739). The relaxed volume is 3.3% smaller."], "notes_on_the_results": {"notes": ["Relaxed NbCr₂: space group Fd-3m, 6 atoms in the primitive cell, 13.66 Å³ per atom, 7.98 g/cm³", "Neighbours: Nb has 12 Cr at 2.86 Å and 4 Nb at 2.99 Å. Cr has 6 Cr at 2.44 Å and 6 Nb at 2.86 Å [icosahedron].", "Formation energy: 0.150 eV per atom, from bcc Nb (space group Im-3m) and antiferromagnetic bcc Cr (space group Im-3m).", "Magnetism: no moments.", "This is the lowest state found from 12 collinear starts. On the structure relaxed from parallel spins, rougher runs with fewer k-points give the states these energies in meV per magnetic atom, by the share of Cr–Cr pairs that are opposed: no moments, 0; half at 4.88 Å (0.4 μB on only 1/4 of the Cr), +5.3; 2/3 at 2.44 Å and 2/3 at 4.88 Å (0.4 μB on Cr), +6.9. The atoms that count as magnetic here are 1/4 of the Cr.", "Band gap (SCAN): none, so it is a metal. The density of states at the Fermi level, averaged over about 0.1 eV, is 1.02 per eV per atom."]}, "run_times": {"this_calculation": ["VASP, SCAN single point, 18 runs: from 2.8 min (6 atoms, 432 k-points, light settings) to 2.0 h (12 atoms, 216 k-points, spin-polarised, light settings) on 4 vCPUs, summing to 8.5 h.", "VASP, SCAN single point, 4 runs (12 atoms, 256 k-points, spin-polarised): from 42 min to 1.8 h (both of those: light settings) on 16 vCPUs (AMD EPYC), summing to 4.7 h.", "The learned potential PET-OMat, finite-difference Hessian to precondition DFT's relaxation, 9 runs: from 8 s to 10 s (both of those: 12 atoms) on 4 vCPUs, summing to 84 s.", "VASP, SCAN relaxation, 9 runs (spin-polarised): from 10 min (6 atoms, 6×6×6 k-mesh, 3 steps) to 3.7 h (12 atoms, 256 k-points, 3 steps) on 16 vCPUs, summing to 14 h.", "VASP, SCAN single point with band energies (6 atoms, 8×8×8 k-mesh, bands at 68 k-points): 5.7 min on 4 vCPUs (AMD EPYC).", "Together these used 337 vCPU-hours."]}}